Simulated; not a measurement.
{"property": "core-level binding energies and their shifts (XPS)", "surface": "amorphous HfO₂ with 6.7 OH per nm²", "species": "Hf(NMe2)4 (tetrakis(dimethylamido)hafnium), after a reaction on the surface. It has become C8H25HfN4 (with H from the slab, bonded to the surface's Hf and O). Within the slab 1 O–H bond opened.", "structure_from": "r²SCAN+rVV10 in our DFT code relaxed it, after a search with a learned potential. That search was for the whole adsorbate and met this product on the way, so other products may lie lower, and the barrier to it wasn't calculated. In that functional it lies at -3.05 eV from the clean slab and the free adsorbate.", "series": ["Core levels of the products of the adsorption of compounds of Hf on amorphous HfO₂ with 6.7 OH per nm², changing the ligands", "Core levels of the products of the adsorption of the compounds M(NMe2)4 on amorphous HfO₂ with 6.7 OH per nm², changing the central atom M", "Core levels of the products of the adsorption of Hf(NMe2)4 on hydroxylated amorphous oxides, changing the oxide", "Core levels of the products of the adsorption of Hf(NMe2)4 on hydroxylated HfO₂, changing its form and face", "Core levels of the products of the adsorption of Hf(NMe2)4 on amorphous HfO₂, changing how the surface is ended"], "slab": "The slab was cut from a glass that the learned potential PET-MAD-S 1.6 quenched from the melt, and that r²SCAN+rVV10 relaxed to zero stress. Its lower part is held, and carries three split water molecules. That potential placed the water, and annealed the slab, and r²SCAN+rVV10 then chose among several forms. Here its cell has 63 O, 29 Hf, 38 H, 8 C and 4 N in all, on 1.19 nm², which makes 0.84 of the added species per nm². This is one patch of 1.2 nm² of one glass, whose sites differ from each other and from other patches'.", "definition": "A binding energy is the energy that takes one electron out of that atom's core shell, with the other electrons relaxed and the nuclei held, as in the main line of an X-ray photoelectron spectrum (XPS). It counts from the clean face's vacuum level, with the substrate's own lines held where they are on the clean face, as spectra are aligned in practice. A measured spectrum counts from the sample's Fermi level, and so lies several eV lower, so it's the distances between the lines here, the substrate's included, that compare with one. A shift is this line less the other, so that a positive one is a higher binding energy. Its initial-state part is the change in the depth of the shell's Kohn–Sham level without a hole, and its final-state part is the rest, which is negative where the hole is better screened. Satellites, multiplets and vibrations are left out.", "method": "Plane-wave PAW DFT in VASP 6.6.1, in r²SCAN, HSE06 and PBEsol, all on that one structure, with a cutoff of 450 eV, real-space projectors, Gaussian smearing of 0.05 eV, the Γ point, and the Coulomb kernel cut off across the vacuum. The PAW files are O, Hf_sv_GW, H, C and N_GW. Each energy is the difference of two self-consistent total energies, with and without the hole (ΔSCF). The hole is spherical and has no spin, and the rest of the core is frozen. The runs have no spin. The electron leaves the slab. Our own classical correction turns the thin slab, with a hole in every cell, into a thick solid with one hole. It treats the hole as a charge in a layered dielectric (after Komsa and Pasquarello, Phys. Rev. Lett. 110, 095505, 2013), whose permittivity is the slab's own answer to a field in r²SCAN. With a hole the bands' fillings are held, with few or no empty bands, so VASP's warnings of too few bands and of their order are expected. The energy is minimised until a step gains under 3 meV, or for at most 16 steps (twice, if those still gain over 30), in PBEsol from the ground state's orbitals, and then in each other functional from the last one's. That aims at the state which grows out of the ground state, though where the hole pulls an empty level down, electrons can drift into it. Charges are Bader's, from critic2, and count the hole's own. They're only a rough guide to a shift, since a hole makes its atom's basin swell, and the border between two atoms of one element moves easily. So a species' gain of Bader electrons overstates what the hole draws from the slab, most of all where its atom is bonded to the surface. A bond here is a distance within about 0.4 Å of the sum of two covalent radii.", "scale": "The calculation gives only differences, so each functional is made to match one measured line of each element, which no shift depends on: Hf 4f7/2 at 14.2 eV from the Fermi level in hafnium (as given by the X-Ray Data Booklet), with HSE06 made to match r²SCAN on HfCl4 gas instead; N 1s at 405.52 eV in NH3 gas (as given by Jana and Herbert, 2023); C 1s at 290.84 eV in CH4 gas (as given by Wang and Chong, 2025); O 1s at 539.9 eV in H2O gas (as given by Ozaki et al., 2016). ", "known_errors": "Our lab check was on OH, water and small molecules on oxides, half of them on TiO₂. r²SCAN missed 14 measured shifts between two lines of one element in one sample by 0.30 eV on average, or 11% of their mean size (HSE06 by 0.31 eV and PBEsol by 0.29 eV), and by 1.1 at most, and had the right sign in 14 of the 14 of 0.2 eV or more. It missed 4 distances between lines of unlike elements by 0.34 eV on average, or 0.16% (HSE06 by 0.26 eV and PBEsol by 0.53 eV), and by 0.5 at most. That met our own marks. It had no case like this one, with such a species on this sort of substrate, so these values' errors may be larger. A transition metal's own line in a compound is less sure: r²SCAN missed 6 measured shifts of Ti, Cr, Fe and Co between gases by 0.45 eV on average, or 18% (HSE06 by 0.30 eV). The scale of Hf is set in a metallic crystal, and carries over to other materials less well. On such scales r²SCAN's binding energies of gases were off from measurements by -0.1 to +0.1 eV for Sn, -1.2 to -0.3 eV for Ti, -1.1 to -0.3 eV for Cr, +0.3 to +0.4 eV for Fe and +0.2 to +0.9 eV for Co (at most 0.3%), and no other element was tested. A distance between such a line and another element's has that error too, and shifts between like compounds should be surer. On the molecules by which we chose the PAW files, r²SCAN's shifts differed on average from those of all-electron PySCF, whose whole core relaxes, by 0.04 eV for Hf (2%; 3 molecules; 0.25 eV in the final-state part alone), 0.04 eV for N (1%; 8 molecules; 0.02 eV in the final-state part alone), 0.05 eV for C (1%; 10 molecules; 0.03 eV in the final-state part alone) and 0.03 eV for O (2%; 8 molecules; 0.05 eV in the final-state part alone). In tests on a few insulators and semiconductors, a line moved by 0.03 eV on average and 0.16 at most with the holes twice as far apart, at the same coverage (21 holes, in PBEsol); by 0.03 eV on average and 0.10 at most with a thicker slab (9 holes, in PBEsol); by 0.01 eV on average and 0.08 at most with a finer k-mesh (15 holes, in PBEsol); by 0.03 eV on average and 0.13 at most with a cutoff of 600 eV and exact projectors (9 holes, in r²SCAN). Between our thin slabs of one compound, the distance of the substrate's own lines from each other varies by up to about 0.4 eV (0.7 in SrTiO₃). No shift of a surface species from a free molecule was checked against measurements, and such a one also has the error of the face's vacuum level. The lines are for this coverage, and include the field of the species in the other cells. In three PBEsol tests outside metals, a quarter of the coverage moved a line by 0.14 to 0.37 eV, or 14 to 27% of the species' change to the vacuum level. A line also depends on its structure: bonds 0.02 Å shorter moved one molecule's Hf 4f by 0.22 eV.", "substrate": {"about": "Its own lines are of a hole on one atom near the clean slab's middle, which is only 6 Å under its outermost atoms, moved by their initial-state shifts to the mean of that element's atoms there.", "binding_energy_eV": {"Hf 4f7/2": {"r²SCAN": 20.53, "HSE06": 20.5, "PBEsol": 20.19}, "O 1s": {"r²SCAN": 534.35, "HSE06": 534.35, "PBEsol": 534.51}}, "standard_deviation_of_those_atoms'_levels_in_r²SCAN_eV": {"Hf": 0.2, "O": 0.3}, "electronic_permittivity_in_the_slab's_middle_in_r²SCAN": 4.4, "change_of_the_vacuum_level_from_the_clean_face's_in_r²SCAN_eV": -0.42}, "lines": [{"line": "Hf 4f7/2", "atom": "Hf1", "which_is": "Hf in C8H25HfN4, bonded to 4 N, and to 2 O of the surface", "atoms_like_it_with_itself": 1, "bond_lengths_ang": {"N": [2.07, 2.08, 2.22, 2.36], "surface O": [2.17, 2.23]}, "height_over_the_clean_face's_outermost_heavy_atom_ang": 0.4, "binding_energy_eV": {"r²SCAN": 20.57, "HSE06": 20.6, "PBEsol": 20.19}, "shifts": [{"from": "the substrate's own line", "eV": {"r²SCAN": 0.04, "HSE06": 0.1, "PBEsol": 0.0}, "initial-state_part_in_r²SCAN_eV": 0.0, "final-state_part_in_r²SCAN_eV": 0.04}, {"from": "free Hf(NMe2)4's Hf bonded to 4 N", "eV": {"r²SCAN": 0.38, "HSE06": 0.41, "PBEsol": 0.27}, "initial-state_part_in_r²SCAN_eV": 1.21, "final-state_part_in_r²SCAN_eV": -0.83}], "in_r²SCAN": {"bader_charge_without_and_with_the_hole_e": [2.51, 2.53], "species'_gain_of_bader_electrons_with_the_hole": 0.23, "correction_for_the_hole's_images_already_included_eV": 3.08}}, {"line": "N 1s", "atom": "N2", "which_is": "N in C8H25HfN4, bonded to 2 C and Hf, and to Hf of the surface", "atoms_like_it_with_itself": 1, "bond_lengths_ang": {"C": [1.47, 1.48], "Hf": [2.22], "surface Hf": [2.42]}, "height_over_the_clean_face's_outermost_heavy_atom_ang": -0.8, "binding_energy_eV": {"r²SCAN": 402.43, "HSE06": 402.55, "PBEsol": 402.54}, "shifts": [{"from": "free Hf(NMe2)4's N bonded to 2 C and Hf", "eV": {"r²SCAN": -0.53, "HSE06": -0.45, "PBEsol": -0.59}, "initial-state_part_in_r²SCAN_eV": 0.52, "final-state_part_in_r²SCAN_eV": -1.05}], "in_r²SCAN": {"bader_charge_without_and_with_the_hole_e": [-1.29, -1.2], "species'_gain_of_bader_electrons_with_the_hole": 0.17, "correction_for_the_hole's_images_already_included_eV": 2.92}}, {"line": "C 1s", "atom": "C3", "which_is": "C in C8H25HfN4, bonded to 3 H and N", "atoms_like_it_with_itself": 8, "bond_lengths_ang": {"H": [1.09, 1.1, 1.1], "N": [1.45]}, "height_over_the_clean_face's_outermost_heavy_atom_ang": 2.8, "binding_energy_eV": {"r²SCAN": 290.31, "HSE06": 290.36, "PBEsol": 290.25}, "shifts": [{"from": "free Hf(NMe2)4's C bonded to 3 H and N (the mean of 8 such atoms, at 290.92 eV in r²SCAN, which lie from 290.85 to 290.98)", "eV": {"r²SCAN": -0.61, "HSE06": -0.58, "PBEsol": -0.64}, "initial-state_part_in_r²SCAN_eV": 0.22, "final-state_part_in_r²SCAN_eV": -0.83}], "in_r²SCAN": {"bader_charge_without_and_with_the_hole_e": [0.4, -0.74], "species'_gain_of_bader_electrons_with_the_hole": 0.12, "range_of_the_like_atoms'_initial-state_shifts_from_this_one_eV": [-0.21, 0.42], "correction_for_the_hole's_images_already_included_eV": 3.31}}, {"line": "N 1s", "atom": "N4", "which_is": "N in C8H25HfN4, bonded to H, 2 C and Hf", "atoms_like_it_with_itself": 1, "bond_lengths_ang": {"H": [1.04], "C": [1.47, 1.47], "Hf": [2.36]}, "hydrogen_bonds": ["donated to O, 1.78 Å from the H"], "height_over_the_clean_face's_outermost_heavy_atom_ang": 0.8, "binding_energy_eV": {"r²SCAN": 404.4, "HSE06": 404.52, "PBEsol": 404.43}, "shifts": [{"from": "free Hf(NMe2)4's N bonded to 2 C and Hf", "eV": {"r²SCAN": 1.44, "HSE06": 1.52, "PBEsol": 1.3}, "initial-state_part_in_r²SCAN_eV": 1.86, "final-state_part_in_r²SCAN_eV": -0.42}], "in_r²SCAN": {"bader_charge_without_and_with_the_hole_e": [-1.23, -1.21], "species'_gain_of_bader_electrons_with_the_hole": 0.12, "correction_for_the_hole's_images_already_included_eV": 3.07}}, {"line": "N 1s", "atom": "N5", "which_is": "N in C8H25HfN4, bonded to 2 C and Hf", "atoms_like_it_with_itself": 2, "bond_lengths_ang": {"C": [1.45, 1.45], "Hf": [2.07]}, "height_over_the_clean_face's_outermost_heavy_atom_ang": 1.0, "binding_energy_eV": {"r²SCAN": 402.34, "HSE06": 402.4, "PBEsol": 402.48}, "shifts": [{"from": "free Hf(NMe2)4's N bonded to 2 C and Hf", "eV": {"r²SCAN": -0.61, "HSE06": -0.6, "PBEsol": -0.65}, "initial-state_part_in_r²SCAN_eV": 0.25, "final-state_part_in_r²SCAN_eV": -0.86}], "in_r²SCAN": {"bader_charge_without_and_with_the_hole_e": [-1.31, -1.2], "species'_gain_of_bader_electrons_with_the_hole": 0.13, "correction_for_the_hole's_images_already_included_eV": 3.11}}, {"line": "Hf 4f7/2", "atom": "Hf6", "which_is": "surface Hf bonded to 6 O, and to N of the species", "atoms_like_it_with_itself": 1, "bond_lengths_ang": {"O": [2.05, 2.11, 2.12, 2.21, 2.22, 2.22], "species N": [2.42]}, "height_over_the_clean_face's_outermost_heavy_atom_ang": -3.0, "binding_energy_eV": {"r²SCAN": 21.0, "HSE06": 21.03, "PBEsol": 20.61}, "shifts": [{"from": "the substrate's own line", "eV": {"r²SCAN": 0.47, "HSE06": 0.53, "PBEsol": 0.42}, "initial-state_part_in_r²SCAN_eV": 0.52, "final-state_part_in_r²SCAN_eV": -0.05}], "in_r²SCAN": {"bader_charge_without_and_with_the_hole_e": [2.65, 2.77], "correction_for_the_hole's_images_already_included_eV": 2.7}}, {"line": "O 1s", "atom": "O7", "which_is": "surface O bonded to H and Hf, and to Hf of the species", "atoms_like_it_with_itself": 2, "bond_lengths_ang": {"H": [0.97], "Hf": [2.16], "species Hf": [2.17]}, "height_over_the_clean_face's_outermost_heavy_atom_ang": 0.0, "binding_energy_eV": {"r²SCAN": 536.29, "HSE06": 536.31, "PBEsol": 536.26}, "shifts": [{"from": "the substrate's own line", "eV": {"r²SCAN": 1.94, "HSE06": 1.96, "PBEsol": 1.74}, "initial-state_part_in_r²SCAN_eV": 0.95, "final-state_part_in_r²SCAN_eV": 0.99}], "in_r²SCAN": {"bader_charge_without_and_with_the_hole_e": [-1.32, -0.82], "range_of_the_like_atoms'_initial-state_shifts_from_this_one_eV": [0.0, 0.16], "correction_for_the_hole's_images_already_included_eV": 2.95}}, {"line": "O 1s", "atom": "O8", "which_is": "surface O bonded to 2 Hf", "atoms_like_it_with_itself": 1, "bond_lengths_ang": {"Hf": [2.02, 2.02]}, "hydrogen_bonds": ["accepted from N, 1.78 Å from the H"], "height_over_the_clean_face's_outermost_heavy_atom_ang": -1.4, "binding_energy_eV": {"r²SCAN": 534.23, "HSE06": 534.21, "PBEsol": 534.37}, "shifts": [{"from": "the substrate's own line", "eV": {"r²SCAN": -0.12, "HSE06": -0.14, "PBEsol": -0.14}, "initial-state_part_in_r²SCAN_eV": -0.12, "final-state_part_in_r²SCAN_eV": 0.0}], "in_r²SCAN": {"bader_charge_without_and_with_the_hole_e": [-1.27, -0.76], "correction_for_the_hole's_images_already_included_eV": 2.77}}], "agreement_of_the_functionals": {"shifts_whose_sign_they_agree_on": 8, "shifts_whose_sign_they_disagree_on": 0, "other_shifts_within_0.1_eV_of_zero_in_one_or_more": 1, "their_mean_span": "0.12 eV, or 17% of the shifts' mean size"}, "clean_face's_top_atoms'_binding_energies_in_r²SCAN_eV": ["O bonded to H and 2 Hf, 2.6 Å deep: 535.39", "O bonded to H and 2 Hf, 1.3 Å deep: 536.52", "Hf bonded to 6 O, 3.3 Å deep: 20.79", "O bonded to H and Hf, 1.5 Å deep: 535.20", "Hf bonded to 7 O, 3.3 Å deep: 20.74", "O bonded to 3 Hf, 3.4 Å deep: 534.43", "O bonded to 4 Hf, 3.5 Å deep: 533.94", "O bonded to 4 Hf, 3.2 Å deep: 534.44"], "structure": {"about": "In Å, with z along the outward normal. The atoms with lines are numbered, and the rest of the species and the slab's nearest atoms follow.", "cell_ang": [[11.045, 0.0, 0.0], [-0.301, 10.819, 0.0], [0.0, 0.0, 27.0]], "atoms": ["Hf1 0.00 0.00 0.00", "N2 1.54 -1.05 -1.21", "C3 -0.34 -2.09 2.40", "N4 -2.20 0.78 0.37", "N5 0.90 1.77 0.57", "Hf6 1.00 -0.29 -3.43", "O7 -1.31 -1.67 -0.45", "O8 -3.34 -0.48 -1.86", "H -2.69 0.42 -0.47", "C 1.52 -2.52 -1.11", "C 2.85 -0.65 -0.65", "H 2.42 -2.95 -1.57", "H 1.50 -2.85 -0.06", "H 0.67 -2.94 -1.64", "H 2.94 -0.98 0.40", "H 3.01 0.42 -0.69", "H 3.67 -1.12 -1.21", "C -2.88 0.14 1.52", "C -2.38 2.24 0.44", "H -3.92 0.48 1.59", "H -2.86 -0.93 1.39", "H -2.36 0.40 2.44", "H -1.91 2.71 -0.43", "H -1.91 2.62 1.34", "H -3.44 2.49 0.45", "C 1.48 -0.63 2.67", "N 0.35 -0.96 1.81", "H 2.06 0.20 2.26", "H 2.15 -1.49 2.79", "H 1.15 -0.34 3.68", "H -1.22 -2.37 1.83", "H 0.32 -2.97 2.47", "H -0.67 -1.87 3.43", "C 0.74 2.40 1.87", "C 1.80 2.57 -0.24", "H 0.09 1.80 2.51", "H 1.70 2.52 2.39", "H 0.30 3.41 1.77", "H 1.87 2.18 -1.26", "H 1.46 3.61 -0.32", "H 2.82 2.59 0.17", "H -0.86 -2.50 -0.24", "Hf -2.36 -2.19 -2.27", "Hf -4.48 -0.14 -3.50", "O 3.04 -0.09 -3.36", "O 0.32 -0.11 -5.42", "O -0.62 -1.62 -3.15", "H -0.41 2.84 -2.00", "O 1.45 1.79 -4.01", "O 1.83 -2.22 -4.14", "O -0.34 0.80 -2.05", "H -1.26 0.73 -2.37", "H -4.01 3.82 -1.52", "H -0.67 -2.05 -4.09", "O -3.27 -1.76 -4.07", "O -3.37 3.76 -2.24", "O -0.29 3.77 -2.25", "O -1.61 -4.22 -1.26", "O -5.70 -1.90 -3.11", "H -4.81 -2.77 -1.40", "H -2.31 -4.34 -0.60", "O 3.15 3.57 -3.54", "O -4.12 -3.36 -1.71", "O -0.18 5.80 -3.79", "Hf 1.14 4.01 -3.78"]}, "run_times": ["the ground state of a slab in VASP, in PBEsol and then r²SCAN and then HSE06, with its answer to a field (142 atoms): 2,314 s on 16 vCPUs (Intel Xeon).", "a core hole of a slab in VASP, in PBEsol and then r²SCAN and then HSE06, 8 runs (142 atoms): 1,275 to 2,007 s each on 16 vCPUs (AMD EPYC, Intel Xeon)."]}